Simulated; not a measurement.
{"formula": "Mg3Al2", "space_group": "Cmmm", "property": "orbital make-up of the electronic states", "method": {"name": "r²SCAN, with Löwdin's projections of the states", "program": "our DFT code", "known_error": "In our tests on 61 crystals, our DFT code and VASP agreed within 0.05 eV on a centre and 1 point on a share nine times in ten, but another choice of orbitals often changes a share by 10 to 60% of itself, and typically moves a centre by 0.1 eV, or by 0.3 for an early metal's d and 0.7 for a metal's p."}, "notes": ["Our DFT code projects the states on free atoms' orbitals, made orthogonal by Löwdin's method, and our own script averages over energy, so counts and shares are approximate.", "A shell's centre is the mean energy of the middle 80% of its filled states, over all its element's atoms, and its marks are the means around their 10% and 90% points. Its count includes its share of the bonds, so a formally empty shell has one too.", "Energies are from the Fermi level, and states are counted down to −17 eV. A shell may have gaps between its marks, so its centre is a mean and needn't be a level. Weight in a distant band can pull a mark far out, and the centre too.", "Densities of states are of both spins, and are converged to about 5%, except beside narrow peaks and in dips. Those at the Fermi level are averaged over about 0.1 eV, so beside a steep edge they take in its tail."], "caution": "Some of these results are doubtful; see the notes after them.", "structure": {"cell": {"a": 4.617, "b": 14.255, "c": 3.046}, "sites": [["Mg", "2a", 0, 0, 0], ["Mg", "4j", 0, 0.3845, 0.5], ["Al", "4i", 0, 0.201, 0]], "relaxed_in": "r²SCAN", "starting_structure": "a calculated one from the Open Quantum Materials Database"}, "values": {"filled_shells": {"Al 3p": {"electrons_per_atom": 2.8, "centre_eV": -3.28, "lower_mark_eV": -6.8, "upper_mark_eV": -0.6}}, "states_at_the_fermi_level_per_eV_per_atom": 0.4, "mean_states_per_eV_per_atom_in_ranges_from_the_fermi_level": {"−1.5 to 0 eV": 0.38, "−0.3 to 0 eV": 0.4, "0 to 0.3 eV": 0.41, "0 to 1.5 eV": 0.4}, "shares_at_the_fermi_level_percent": {"Al 3p": 43, "the rest": 57}, "states_at_the_fermi_level_per_eV_per_atom_of_its_element": {"Al 3p": 0.43}}, "ground_state": {"method": "r²SCAN", "program": "our DFT code", "energy_above_hull_meV_per_atom": 59, "magnetic_order": "none"}, "notes_on_the_results": {"notes": ["Within 1.5 eV of the Fermi level the density of states, per eV and atom and averaged over about 0.1 eV, is highest (0.44) at −0.35 eV. Within 1.5 eV of the Fermi level it is lowest (0.33) at the lower end of that range.", "The rest of the states lies in shells that aren't named, such as most elements' outer s, or in no orbital, as between the atoms. At the Fermi level it is so large that the named shells are a poor description. Most metals' empty p shells aren't projected on, so their neighbours' counts and shares take in part of that weight.", "The remaining notes are on the crystal's structure and ground state.", "The crystal lies 59 meV per atom above another structure of this formula, one from OQMD in space group P4_132."]}, "run_times": {"this_property": ["Our DFT code, r²SCAN single point with density of states (5 atoms, 768 k-points, 4,950-point k-mesh for the density of states): 13 s on 16 vCPUs (Intel Xeon)."]}}